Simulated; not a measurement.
{"formula": "BiMg2MnO6", "space_group": "Cmcm", "property": "magnetic ordering temperature, exchange couplings and magnons", "method": {"name": "r²SCAN+U (U = 1.7 eV on Mn) fit to collinear orders' energies, with a classical Monte Carlo", "program": "The DFT code and UppASD 6.0.2", "known_error": "On oxides and fluorides with a U it was mostly too low, and came within a quarter of the measured ordering temperature for 7 of 9 in our first test but only 1 of 11 in a second, where it gave 0.1 to 2 times the measured one, and it was far too high for a ferromagnetic iodide."}, "notes": ["These values belong to the calculated collinear order, which may well not be the real one, and another order would have others.", "The couplings are from the energies of collinear orders, with the relaxed crystal held. 16 runs were made, in cells of up to 40 atoms. The k-meshes have 24 to 48 points.", "The model leaves out anisotropy, which can hold a collinear order against a small gain.", "The Curie–Weiss temperature is much rougher than an ordering temperature, and can have the wrong sign where couplings compete.", "A coupling's neighbours are the number of such pairs that an atom of its first site has, on average.", "With the same couplings, quantum spins S would have mean-field and Curie–Weiss temperatures (S + 1)/S times as large as these classical ones.", "With a U the couplings and magnons may still be too strong. Classical spins order too low, which can hide that in the temperature.", "The values leave out spin–orbit coupling.", "The remaining notes are on the crystal's structure and ground state.", "In our tests on oxides, the gap in r²SCAN with a U missed measured ones by 0.5 eV on average, and was about as often too wide as too narrow.", "r²SCAN+U can choose the wrong magnetic order, or give one to a crystal that really has none."], "caution": "Some of these results are doubtful; see the notes after them.", "values": {"neel_temperature_K": null, "mean_field_temperature_K": null, "curie_weiss_temperature_K": 3.2, "model_keeps_the_order": false, "magnon_bandwidth_meV": null, "mean_spins_with_what_they_induce_μB": {"Mn": 2.0}, "chief_couplings": [{"pair": "Mn–Mn", "distance_Å": 4.97, "neighbours": 4, "spins": "half opposed", "J_meV": 0.3}, {"pair": "Mn–Mn", "distance_Å": 5.41, "neighbours": 2, "spins": "opposed", "J_meV": -0.74}, {"pair": "Mn–Mn", "distance_Å": 5.5, "neighbours": 2, "spins": "half opposed", "J_meV": 0.5}, {"pair": "Mn–Mn", "distance_Å": 7.27, "neighbours": 4, "spins": "half opposed", "J_meV": 0.02}, {"pair": "Mn–Mn", "distance_Å": 7.91, "neighbours": 2, "spins": "opposed", "J_meV": 0.02}, {"pair": "Mn–Mn", "distance_Å": 9.06, "neighbours": 8, "spins": "half opposed", "J_meV": 0.0}]}, "structure": {"cell": {"a": 7.913, "b": 12.197, "c": 5.409}, "sites": [["Bi", "4c", 0, 0.0941, 0.25], ["Mg", "8g", 0.1942, 0.4104, 0.25], ["Mn", "4c", 0, 0.6965, 0.25], ["O", "8e", 0.1687, 0, 0], ["O", "8f", 0, 0.3839, 0.0082], ["O", "8g", 0.1738, 0.7729, 0.25]], "relaxed_in": "r²SCAN+U (U = 1.7 eV on Mn)", "starting_structure": "a calculated one from the Open Quantum Materials Database"}, "ground_state": {"method": "r²SCAN+U", "program": "dft", "energy_above_hull_meV_per_atom": 135, "magnetic_order": "antiferromagnetic", "kind_of_order_is_decided_in_this_method": false}, "notes_on_the_results": {"notes": ["They are fitted to E = −Σ J e·e over pairs of unit vectors, so a positive J favours parallel spins. There are 7 couplings, out to 9.1 Å, which take in those of longer bonds. Of the couplings, 1 is too small to tell from none, and taken as none. The fit misses the energies by 0.01 meV per spin, where those energies span 2.6 meV per spin.", "All of one atom's couplings add up to: Mn +1.45 meV. In such a sum each counts as positive where it favours this order. In the model, parallel spins lie 0.31 meV per spin above this order, with the structure held.", "Cooled in UppASD, the model ends in a spiral or canted state, 0.26 meV per spin below this order. That gain is 26.3% of the cooled state's energy. In that state the Mn–Mn pairs at 4.97 Å that are opposed in this order have a mean cosine of +0.38, and the Mn–Mn pairs at 5.50 Å that are opposed in this order have a mean cosine of +0.37.", "In a classical Monte Carlo (UppASD) the cooled state orders at 3.5 K, against 7.4 K in mean field. Since that state isn't the collinear order that was calculated, neither of its temperatures is given as a value.", "The remaining notes are on the crystal's structure and ground state.", "The magnetic order is undecided, since the lowest states are too close to rank with confidence.", "The gap depends on the order: in r²SCAN+U and on the same k-points, another state, with a net moment of 2.0 μB per formula unit, has a gap that is 0.44 eV narrower."]}, "run_times": {"this_property": ["r²SCAN+U single point, 14 runs (40 atoms, spin-polarised): from 11 s to 43 s (both of those: 24 k-points) on 16 vCPUs (Intel Xeon), summing to 4.7 min.", "r²SCAN+U single point, 2 runs (20 atoms, 48 k-points, spin-polarised): 12 to 17 s each on 4 vCPUs (AMD EPYC).", "UppASD, classical Heisenberg Monte Carlo temperature scan with the model's ground state (4 spins and 44 couplings per cell, supercells of some thousands of spins): 18 s on 16 vCPUs (AMD EPYC).", "Together these used 82 vCPU-minutes."]}}